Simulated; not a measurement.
{"formula": "Sr2I3Cl", "space_group": "C2/m", "property": "electric field gradients and quadrupole couplings", "method": {"name": "r²SCAN+rVV10", "program": "dft", "known_error": "In our tests on 74 crystals, 83 quadrupole couplings of various elements lay typically 10% from the measured ones, and within 25% four times in five, though small ones can be far off."}, "notes": ["The gradients are for atoms at rest. Vzz is the tensor's principal value of largest size. A coupling is the size of eQVzz/h, for the isotope's tabulated quadrupole moment Q (Stone, IAEA, INDC(NDS)-0833, 2021). A site's number counts its element's sites in the structure's order.", "Spin–orbit coupling is left out, which can move the gradients at and beside I. In our tests it moved some heavy elements' by next to nothing, and Bi's in Bi₂Se₃ by over half.", "The remaining notes are on the crystal's structure and ground state.", "The gap of a halide in r²SCAN+rVV10 is typically 25 to 35% too narrow, by our tests.", "With spin–orbit coupling a gap in r²SCAN+rVV10 is usually too narrow, so it needn't be nearer the real one than the gap without."], "caution": "Some of these results are doubtful; see the notes after them.", "structure": {"cell": {"a": 18.165, "b": 4.794, "c": 12.17, "beta": 115.81}, "sites": [["Sr", "4i", 0.1072, 0, 0.4308], ["Sr", "4i", 0.3579, 0, 0.1771], ["I", "4i", 0.1556, 0, 0.0149], ["I", "4i", 0.278, 0, 0.3835], ["I", "4i", 0.4467, 0, 0.7714], ["Cl", "4i", 0.0722, 0, 0.6526]], "relaxed_in": "r²SCAN+rVV10", "starting_structure": "a calculated one from the Alexandria database"}, "values": {"sites": {"Sr1": {"Vzz_1e21_V_per_m2": -1.56, "asymmetry": 0.52, "isotope": "87Sr", "quadrupole_coupling_size_MHz": 11.5, "highest_NQR_line_MHz": 1.87}, "Sr2": {"Vzz_1e21_V_per_m2": -0.72, "asymmetry": 0.64, "isotope": "87Sr", "quadrupole_coupling_size_MHz": 5.35, "highest_NQR_line_MHz": 0.861}, "I1": {"Vzz_1e21_V_per_m2": -4.42, "asymmetry": 0.28, "isotope": "127I", "quadrupole_coupling_size_MHz": 73.5, "highest_NQR_line_MHz": 21.7}, "I2": {"Vzz_1e21_V_per_m2": 5.37, "asymmetry": 0.07, "isotope": "127I", "quadrupole_coupling_size_MHz": 89.3, "highest_NQR_line_MHz": 26.8}, "I3": {"Vzz_1e21_V_per_m2": -1.11, "asymmetry": 0.87, "isotope": "127I", "quadrupole_coupling_size_MHz": 18.4, "highest_NQR_line_MHz": 4.97}, "Cl": {"Vzz_1e21_V_per_m2": -1.11, "asymmetry": 0.38, "Vzz_axis": "at 35° to its shortest bond (to Sr)", "isotope": "35Cl", "quadrupole_coupling_size_MHz": 2.18, "highest_NQR_line_MHz": 1.12}}}, "ground_state": {"method": "r²SCAN+rVV10", "program": "dft", "energy_above_hull_meV_per_atom": 28, "magnetic_order": "none"}, "notes_on_the_results": {"notes": ["By Löwdin's projections, Cl's p orbital along the axis of Vzz holds 1.84 electrons, and the two across it 1.83 each on average. These counts move charge from anions to cations, so they compare only between sites with like neighbours, and to about 0.03 electron. In our tests an imbalance of under 0.2 electron followed the gradient poorly.", "Where the asymmetry is near 1, Vzz's sign and axis say little."]}, "run_times": {"this_property": ["r²SCAN+rVV10 single point with electric field gradients (12 atoms, 96 k-points): 16 s on 16 vCPUs (AMD EPYC).", "r²SCAN+rVV10 single point (12 atoms, 96 k-points): 20 s on 16 vCPUs (AMD EPYC).", "Together these used 9.6 vCPU-minutes."]}}